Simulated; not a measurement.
{"formula": "Zr2Cr4Si5", "space_group": "Ibam", "property": "phonon-limited electrical resistivity", "method": {"name": "An attempt at harmonic phonons and their coupling to each spin's electrons by linear response in PBEsol, without spin–orbit coupling", "program": "dft", "known_error": "It leaves out magnons and disorder of the spins, and in our tests it gave 0.24 to 0.79 times the measured resistivities of seven magnets that are ordered at 300 K, and Fe's current a polarisation of 21%, against 77% measured in a film (arXiv:2412.20531)."}, "notes": ["It's in PBEsol since we don't run r²SCAN's linear response on magnets.", "The remaining notes are on the crystal's structure and ground state.", "r²SCAN puts the magnetic metals Cr, Fe and Co too low in energy beside many of their compounds, so one that has been made can seem unstable, most of all where that element is among its competing phases.", "r²SCAN can give a metal moments that are too large, or that the real one lacks, and can choose the wrong order."], "caution": "The crystal's structure or ground state is in some doubt; see the notes after the results.", "structure": {"cell": {"a": 7.671, "b": 16.182, "c": 4.983}, "sites": [["Zr", "8j", 0.1226, 0.1416, 0], ["Cr", "8g", 0, 0.3098, 0.25], ["Cr", "8j", 0.2456, 0.4391, 0], ["Si", "4a", 0, 0, 0.25], ["Si", "8j", 0.0744, 0.5633, 0], ["Si", "8j", 0.2062, 0.7882, 0]], "relaxed_in": "r²SCAN", "starting_structure": "a measured one from the Crystallography Open Database"}, "values": {"resistivity_300K_microohm_cm": null}, "ground_state": {"method": "r²SCAN", "program": "dft", "energy_above_hull_meV_per_atom": 18, "magnetic_order": "antiferromagnetic"}, "notes_on_the_results": {"notes": ["No value is given. PBEsol loses its moments, so the response would be of another state than the ground state's. Either state may be the real one.", "The remaining notes are on the crystal's structure and ground state.", "In its magnetic order, a distortion shifts atoms by up to 0.03 Å, which is averaged out in the structure that is given."]}, "run_times": {"this_property": ["PBEsol single point (22 atoms, 32 k-points, spin-polarised): 80 s on 4 vCPUs (Intel Xeon).", "PBEsol single point, 2 runs (22 atoms, 320 k-points): 30 s and 35 s (spin-polarised) on 16 vCPUs.", "PBEsol relaxation (22 atoms, 135 k-points, 8 steps): 25 s on 16 vCPUs (Intel Xeon).", "Together these used 29 vCPU-minutes."]}}